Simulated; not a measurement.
{"formula": "Ba5Zr2N6", "space_group": "P-1", "property": "refractive index and optical absorption", "method": {"name": "r²SCAN by independent particles, moved to HSE06's gap, without excitons, local fields, phonons or spin–orbit coupling", "program": "dft", "known_error": "In our tests on 54 crystals with direct gaps over 1.2 eV, it missed the refractive index measured below the gap by 3% on average, while Abbe numbers were about a quarter too high, and absorption near the edge was often only half the measured."}, "notes": ["The onsets share the error of HSE06's gap. In our tests on 150 semiconductors to which it gave 1 to 4 eV, HSE06 missed the measured gap by 0.3 eV on average, and was up to about 1 eV too narrow in ionic ones.", "The remaining notes are on the crystal's structure and ground state.", "The gap in r²SCAN is typically 20 to 30% too narrow, by our tests."], "caution": "The crystal's structure or ground state is in some doubt; see the notes after the results.", "structure": {"cell": {"a": 6.677, "b": 9.926, "c": 9.94, "alpha": 105.79, "beta": 102.45, "gamma": 108.5}, "sites": [["Ba", "2i", 0.0261, 0.2087, 0.037], ["Ba", "2i", 0.1273, 0.3493, 0.44], ["Ba", "2i", 0.1795, 0.9319, 0.396], ["Ba", "2i", 0.189, 0.4921, 0.865], ["Ba", "2i", 0.4374, 0.0918, 0.8717], ["Zr", "2i", 0.4233, 0.6483, 0.3075], ["Zr", "2i", 0.4614, 0.7398, 0.7032], ["N", "2i", 0.2279, 0.6679, 0.1338], ["N", "2i", 0.2547, 0.0602, 0.1939], ["N", "2i", 0.2385, 0.758, 0.8128], ["N", "2i", 0.2625, 0.1837, 0.6458], ["N", "2i", 0.2736, 0.677, 0.477], ["N", "2i", 0.4464, 0.433, 0.2593]], "relaxed_in": "r²SCAN", "starting_structure": "a guess, made by putting other elements into another crystal's structure, and relaxing or resizing it with learned potentials"}, "values": {"refractive_index_at_long_wavelengths": 2.47, "electronic_permittivity": 6.11, "refractive_index_at_589_nm": 2.68, "refractive_index_at_589_nm_by_polarisation": {"at 48° from c": 2.63, "at 14° from b": 2.66, "at 36° from a": 2.74}, "birefringence_at_long_wavelengths": 0.086, "birefringence_at_589_nm": 0.117, "abbe_number": null, "onset_of_direct_absorption_at_1_per_μm_eV": 2.68, "onset_above_band_gap_eV": 0.29, "onset_of_direct_absorption_at_10_per_μm_eV": 3.09, "direct_absorption_at_589_nm_per_μm": 0, "efficiency_of_an_ideal_solar_cell_0.5_μm_thick_by_direct_absorption_percent": 8.7}, "ground_state": {"method": "r²SCAN", "program": "dft", "energy_above_hull_meV_per_atom": 8, "magnetic_order": "none"}, "notes_on_the_results": {"notes": ["Every transition is moved up by 0.50 eV, which makes the least direct gap 2.45 eV, as in HSE06. The band gap in HSE06 is 2.39 eV, and without phonons nothing is absorbed between the two.", "The transition across r²SCAN's least direct gap, at Γ, is weak: its Kane energy 2|p|²/m is 0.04 eV, as a mean over polarisations. The first transition at that point whose mean Kane energy is 1 eV or more lies 1.37 eV higher.", "Some polarisation reaches 1 per μm at 2.59 eV, and at 2.79 eV all of them do, a spread of 0.20 eV. The first polarisation lies at 3° from a and the last at 48° from b, 82° apart.", "Up to 9 eV, the mean ε₂, smoothed, has a peak of 7.2 at 5.2 eV.", "The mean index rises by 0.2362 from 656 to 486 nm, for an Abbe number of 7.1, which doesn't count, since the crystal absorbs at or near those wavelengths.", "Sunlight (AM1.5G) offers 7.6 mA/cm² above the band gap of 2.39 eV, of which a film 500 nm thick on a mirror, with no reflection at its front, absorbs 4.6 by direct transitions. With only the radiative loss of a perfect absorber with that gap, a film's efficiency would be 8.7%.", "The remaining notes are on the crystal's structure and ground state.", "Learned potentials relaxed some other structures of this formula and put them higher, and DFT didn't calculate them, so one may still be lower."]}, "run_times": {"this_property": ["HSE06 single point with band energies (26 atoms, 24 k-points, bands at 7 k-points): 44 s on 32 vCPUs (AMD EPYC).", "r²SCAN single point with independent-particle optics, 2 runs (26 atoms, 36 k-points): 30 s (1 k-point for the optics, 113 empty bands) and 13 min (177 empty bands) on 16 vCPUs (AMD EPYC).", "Together these used 4.1 vCPU-hours."]}}